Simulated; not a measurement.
{"formula": "Ni2Sc2O7", "space_group": "Fd-3m", "property": "point defect", "of": {"defect": "interstitial Sc"}, "method": {"name": "HSE06 supercell at one k-point, with the atoms held where r²SCAN left them after a search in PBEsol, and corrected for its size", "program": "VASP 6.6.1, with our DFT code for the band gap and the permittivities, and pydefect 0.10.1 for the correction"}, "notes": ["VASP then ran HSE06 on five of the defect's structures and on the perfect cell, with the atoms held. Those are the states that were stable in r²SCAN or might become so, with any other spin that lay lowest in PBEsol but that neither of the two could hold, and the hybrid hasn't tested any other charge. The valence-band top is the perfect cell's highest level, moved by r²SCAN's step from its k-point to the true top, and the gap of 2.0 eV is HSE06's by our DFT code.", "Where Sc has a partly filled d or f shell, its levels are less sure, since its structures and spins come from semilocal functionals, and a hybrid too can misplace such a shell.", "Each charge's spin was chosen at a k-point that splits degenerate levels, and in PBEsol unless another came close there, so a higher one may be the true one. Only its likeliest places were calculated, so a lower one may have been missed. Only the nearest neighbours are listed, so longer bonds may be left out. The host's Ni may turn high-spin beside a defect, which wasn't sought, so lower states may have been missed."], "caution": "Some of these results are doubtful; see the notes after them.", "structure": {"origin_choice": 2, "cell": {"a": 9.449}, "sites": [["Ni", "16c", 0, 0, 0], ["Sc", "16d", 0.5, 0.5, 0.5], ["O", "8b", 0.375, 0.375, 0.375], ["O", "48f", 0.335, 0.125, 0.125]], "relaxed_in": "r²SCAN", "starting_structure": "a guess, made by putting other elements into another crystal's structure, and relaxing or resizing it with learned potentials"}, "values": {"host_band_gap_eV": 2.0, "stable_charges": null, "transition_levels": [{"charges": "+3/+2", "above_valence_band_eV": 1.14, "below_conduction_band_eV": 0.86}, {"charges": "+2/0", "above_valence_band_eV": null, "below_conduction_band_eV": null}]}, "ground_state": {"method": "r²SCAN", "program": "our DFT code", "energy_above_hull_meV_per_atom": 0, "magnetic_order": "none"}, "notes_on_the_results": {"notes": ["Charges from +3 to −1 were calculated, in a supercell of 88 atoms whose images lie 9.4 Å apart. There, at one mean-value k-point, away from Γ, VASP relaxed 17 defect structures with PBEsol, and then, with r²SCAN, the best at each charge that the defect held. A relaxation stops, often at its first step in the second functional, once it is predicted to gain under 4 meV more in the first or 8 meV in the second, and that gain is counted. One that runs out of steps may have up to 50 meV left. The size correction (after Kumagai and Oba) uses a static permittivity of 22.", "As the Fermi level rises through the gap, the defect's charge seems to go from +3 to +2, then 0. (+3/+2) lies 1.14 eV above the valence-band top and 0.86 eV below the conduction-band bottom. (+2/0) isn't settled: at a charge of +1, a further electron may well be held like the one before it, but this method can't show by how much. Whatever that state's energy, the charges +2 and 0 cross 1.77 eV above the valence-band top and 0.23 eV below the conduction-band bottom. The charge of 0 may not be stable at all, since the state at a charge of +1 may lie lower. No negative state was found to be stable in the gap.", "Counting from the valence-band top, the study from r²SCAN's energies, in the same gap, has (+3/+2) at 1.62 eV; (+2/0) unsettled at 1.82 eV. Not all of that study's levels are settled.", "At a charge of +3, it has 7 O at 2.02 to 2.18 Å. At a charge of +2, with one unpaired electron and 67% of the atoms' spin on one Ni, it has 3 O at 1.96 Å, and one Ni atom has moved 1.7 Å away from it. At a charge of 0, with one unpaired electron and 58% of the atoms' spin on three Ni, it has 6 O at 1.97 to 2.29 Å, and one Ni atom has moved 1.0 Å away from it.", "At a charge of 0, HSE06 leaves a force of 0.8 eV/Å, net of any in the perfect cell, on an atom, so that state might gain up to some tenths of an eV by relaxing.", "These further numbers aren't settled. By HSE06's own states, at +3, +2, +1, 0 and −1, (+2/+1) lies 0.19 eV inside the conduction band.", "In r²SCAN another spin lay about as low at a charge of 0. The hybrid may not have been run with that spin, so such a charge may be more stable than it seems here.", "The remaining notes are on the crystal's structure and ground state.", "At its size, the gap in r²SCAN is typically 20 to 40% too narrow, by our tests, and can be under half the real one."], "on_the_method": {"known_error": "This sort of defect wasn't checked systematically, but donors' levels deeper than 0.1 eV were 0.3 eV from measured ones on average, and anion vacancies' 0.5 eV."}}, "run_times": {"this_property": ["Our DFT code, r²SCAN single point (22 atoms, 4×4×4 k-mesh): 8 s on 4 vCPUs (Intel Xeon).", "Our DFT code, HSE06 single point (22 atoms, 4×4×4 k-mesh): 49 s on 16 vCPUs (Intel Xeon).", "Our DFT code, r²SCAN single point with band energies (22 atoms, 5×5×5 k-mesh, bands at 4 k-points): 10 s on 4 vCPUs (Intel Xeon).", "Our DFT code, r²SCAN DFPT Γ-point phonons, permittivity and Born charges with their ground state (22 atoms, 5×5×5 k-mesh, further k-points of its own for the field's response): 97 s on 16 vCPUs (Intel Xeon).", "pydefect, finite-size charge corrections, 22 runs: 2 to 4 s each on 4 vCPUs, summing to 49 s.", "Its runs, timed or not, include those on the perfect crystal, and the semilocal search for the defect's structures."]}}